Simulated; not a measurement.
{"material": "amorphous SiO₂/largely crystalline HfO₂ with an oxide layer of In", "family": "dipole layers between amorphous silica and largely crystalline hafnia", "design": {"dopant": "In", "codopant": null, "share": 50}, "added_cations_1e14_per_cm2": {"In": 7.26}, "method": "Learned potentials made this structure. NEP89 quenched the two films, and PET-MAD relaxed them, and then, with every mass set to 25 u, melted the middle of the stack at 5000 K, held it at 3200 K for 4.5 ps, cooled it to 1400 K in 9 ps and then to 100 K, and relaxed it. r²SCAN at 500 eV (PAW, Γ point, dipole correction) then relaxed it for up to 12 steps, towards 0.12 eV/Å. Atoms tagged 0 stayed where the potentials put them, and those tagged 2 moved as one body. The undoped stacks' and crystalline oxides' values were calculated beforehand in the DFT code, with the same PAW files. A threshold shift is the vacuum step of a blank, which is the same stack with a layer of HfO₂, less this stack's.", "check_against_measurements": "This method missed its check: for six elements, differences between mean shifts were 0.32 V off, where 0.25 was allowed and predicting no change gives 0.44. That supports a large change's direction, and not its size. The other quantities are unchecked. No measured shift was compared for In.", "limits": "There is no silicon channel, gate metal or fixed charge, and the layer was put at the interface by hand. The potentials have no explicit long-range electrostatics. PET-MAD's energies favour large dipoles more than r²SCAN's do, so it probably exaggerates differences between layers. The slab's free faces can set its gap. The melt's height is fixed by an assumed volume for each oxide, which the added thickness mostly repeats.", "note": "This is one small glass. Its step scatters from glass to glass by 0.6 to 1.2 V, depending on the layer, so only the mean of many is a prediction. A state's shares are as the DFT code divides it among the atoms, and another division would give other shares.", "zero_of_the_shifts": "The blank only adds HfO₂ to HfO₂, which should shift nothing, yet its vacuum step lies 0.26 ± 0.05 V from that of the stack with no layer, for an unknown cause. So the zero of these shifts is unsure by about that much, and those from the blank were mostly more negative than the measured ones. This layer's mean shift is negative from the blank and positive from the stack with no layer, so the calculation doesn't show which way it moves a threshold.", "threshold_shift_of_all_cells_V": {"mean": -0.026, "standard_error": 0.066, "cells": 124, "mean_from_the_stack_with_no_layer": 0.25}, "left_out_of_the_mean_because": "the gap was under 0.2 eV", "r2SCAN": {"vacuum_step_hafnia_less_silica_eV": -2.292, "slab_gap_eV": 0.029, "highest_filled_state_shares": {"O": 0.96, "Si": 0.04, "Hf": 0.0, "In": 0.0}, "lowest_empty_state_shares": {"O": 0.54, "Si": 0.04, "Hf": 0.04, "In": 0.38}, "threshold_shift_V": 0.721, "largest_force_left_eV_per_angstrom": 0.093, "dopants": {"In": {"effective_coordination_number": 4.69, "oxygen_bond_angstrom": 2.129, "share_of_its_oxygens_on_Si": 0.41, "share_of_its_oxygens_on_Hf": 0.69}}, "Si_O_Si_bridges": 41, "oxygens_on_one_Si": 14, "O_O_bonds": 0}, "structure_from_the_learned_potentials": {"cell_angstrom": [10.5, 10.5, 29.0], "elements": "O Si Si O O Si Si O O Si O O O O O O Si Si O O O O O Si O O O O O Si O O Si Si Si O O O O O Si O Si O O Si O Si O O O O O O Si Si Si O Si O Si O O O O O Si Si Si O O O O O O O Hf O O Hf Hf O Hf O Hf O O Hf O O O Hf O O Hf O Hf O O Hf O O O O Hf O O O Hf Hf O O O Hf O Hf O Hf O O O Hf O Hf O Hf O O O Hf O O Hf O O Hf O Hf O O O Hf O O O O O O O In O In In In O In In In O O In O O O", "tags": "01110110100100100000110011110000010110001101001101000110001101001101100012212112121121211212222111121122221221122221211121122112121112212211212211111111111111111111", "positions_angstrom": [[3.617, 1.126, 7.507], [0.262, 3.73, 13.084], [8.228, 0.04, 11.989], [8.216, 0.701, 10.51], [2.63, 7.328, 5.68], [6.925, 7.609, 12.249], [1.32, 1.788, 10.961], [6.095, 4.151, 5.918], [1.938, 3.148, 15.833], [1.507, 3.139, 6.303], [9.418, 0.23, 6.134], [1.929, 8.059, 10.22], [2.141, 4.634, 6.064], [0.182, 6.115, 6.126], [6.112, 2.946, 10.325], [10.441, 2.784, 5.971], [6.279, 2.517, 6.108], [1.749, 6.162, 6.456], [7.219, 9.412, 6.986], [8.988, 1.961, 8.057], [1.511, 0.823, 12.254], [6.294, 3.918, 12.914], [2.459, 2.173, 5.406], [8.832, 9.543, 7.087], [6.084, 7.232, 13.619], [4.4, 8.983, 11.006], [9.69, 10.0, 12.434], [0.668, 10.416, 14.675], [9.32, 8.074, 6.691], [2.61, 7.685, 8.776], [4.846, 8.746, 6.447], [6.202, 2.205, 7.707], [6.778, 5.261, 6.908], [0.699, 10.175, 13.078], [9.443, 6.507, 7.062], [9.485, 4.756, 12.9], [7.2, 9.602, 16.062], [1.699, 2.822, 7.898], [9.465, 6.393, 8.694], [7.808, 2.2, 5.656], [2.312, 4.594, 15.151], [5.862, 6.868, 11.2], [3.26, 8.761, 6.224], [8.362, 6.964, 12.172], [5.09, 1.649, 5.391], [9.194, 1.832, 6.432], [2.676, 1.836, 10.071], [1.795, 7.601, 11.77], [9.324, 9.931, 8.586], [0.483, 6.668, 11.968], [3.969, 6.852, 9.09], [2.619, 8.9, 7.702], [6.53, 4.688, 8.408], [0.161, 1.264, 9.992], [5.356, 3.102, 11.755], [3.077, 2.262, 8.534], [6.088, 8.315, 7.353], [6.265, 6.781, 6.863], [9.698, 6.404, 12.888], [0.806, 3.18, 11.674], [3.602, 1.123, 5.876], [7.552, 1.04, 13.029], [8.343, 5.433, 6.563], [1.749, 6.509, 8.064], [10.036, 2.642, 14.1], [4.511, 2.354, 16.318], [5.746, 3.326, 8.785], [9.279, 0.888, 9.263], [4.977, 7.78, 10.082], [5.972, 8.356, 8.986], [3.092, 10.142, 5.374], [4.138, 3.494, 8.634], [1.439, 9.609, 19.879], [0.275, 7.828, 21.603], [0.324, 9.579, 23.558], [6.691, 2.526, 19.973], [1.689, 9.578, 22.083], [4.109, 4.67, 17.682], [9.516, 9.646, 19.244], [6.938, 2.571, 22.101], [0.002, 7.842, 19.466], [5.527, 0.826, 21.613], [8.059, 2.599, 18.264], [4.12, 6.026, 19.795], [9.53, 4.322, 23.193], [3.864, 7.801, 17.956], [8.382, 9.575, 23.623], [0.066, 4.293, 19.505], [4.754, 1.731, 12.268], [8.05, 4.321, 21.815], [9.184, 4.326, 17.892], [6.938, 6.072, 22.101], [3.125, 9.576, 23.617], [8.384, 6.075, 23.623], [1.689, 2.577, 22.08], [6.652, 9.52, 19.904], [5.276, 7.783, 19.525], [1.725, 0.808, 17.75], [9.193, 7.476, 17.452], [6.941, 9.573, 22.097], [1.325, 7.928, 17.81], [4.111, 9.573, 19.862], [5.568, 2.571, 23.574], [5.523, 4.32, 21.615], [1.688, 6.078, 22.083], [2.804, 7.828, 21.799], [9.384, 6.141, 19.657], [8.053, 7.823, 21.81], [9.528, 7.824, 23.193], [5.237, 4.261, 19.539], [6.666, 6.021, 19.913], [5.524, 7.816, 21.614], [8.383, 2.571, 23.626], [9.53, 0.824, 23.192], [5.569, 6.069, 23.574], [2.84, 9.538, 18.323], [0.273, 4.326, 21.601], [5.416, 0.753, 19.487], [1.55, 4.354, 18.21], [7.07, 2.519, 15.714], [0.325, 2.577, 23.559], [5.691, 0.736, 16.049], [4.218, 2.462, 19.359], [4.271, 4.325, 23.195], [5.568, 9.573, 23.564], [2.706, 6.078, 18.283], [4.477, 0.083, 17.601], [2.807, 0.825, 21.797], [9.382, 2.516, 19.755], [4.272, 7.824, 23.195], [1.42, 6.238, 19.908], [9.745, 7.036, 14.378], [0.243, 0.94, 19.374], [2.802, 4.33, 21.799], [0.324, 6.075, 23.56], [4.578, 5.682, 12.88], [0.278, 0.831, 21.601], [4.273, 0.824, 23.194], [3.9, 4.87, 14.672], [1.389, 2.525, 19.956], [8.055, 0.823, 21.806], [7.879, 5.935, 18.216], [3.126, 2.576, 23.61], [3.126, 6.078, 23.614], [4.201, 4.261, 11.646], [6.615, 7.673, 17.948], [1.429, 4.595, 13.793], [7.094, 9.241, 12.051], [6.866, 0.919, 17.96], [7.885, 2.884, 13.848], [1.933, 5.906, 16.071], [2.901, 2.696, 17.747], [7.872, 9.456, 18.054], [5.57, 4.137, 16.136], [4.999, 10.231, 14.516], [6.694, 7.7, 15.65], [0.446, 1.568, 15.849], [4.997, 10.272, 12.495], [3.106, 6.799, 12.339], [6.657, 4.163, 18.073], [0.254, 7.183, 16.106], [6.958, 5.747, 16.079], [1.572, 8.841, 12.791], [9.659, 1.437, 17.467]]}, "structure_after_r2SCAN": {"cell_angstrom": [10.5, 10.5, 29.0], "elements": "O Si Si O O Si Si O O Si O O O O O O Si Si O O O O O Si O O O O O Si O O Si Si Si O O O O O Si O Si O O Si O Si O O O O O O Si Si Si O Si O Si O O O O O Si Si Si O O O O O O O Hf O O Hf Hf O Hf O Hf O O Hf O O O Hf O O Hf O Hf O O Hf O O O O Hf O O O Hf Hf O O O Hf O Hf O Hf O O O Hf O Hf O Hf O O O Hf O O Hf O O Hf O Hf O O O Hf O O O O O O O In O In In In O In In In O O In O O O", "tags": "01110110100100100000110011110000010110001101001101000110001101001101100012212112121121211212222111121122221221122221211121122112121112212211212211111111111111111111", "positions_angstrom": [[3.617, 1.126, 7.507], [0.408, 3.634, 12.869], [8.267, -0.051, 11.912], [8.283, 0.761, 10.514], [2.63, 7.328, 5.68], [7.014, 7.503, 11.996], [1.414, 1.603, 10.878], [6.095, 4.151, 5.918], [2.173, 3.07, 15.424], [1.507, 3.139, 6.303], [9.418, 0.23, 6.134], [1.913, 8.106, 10.177], [2.141, 4.634, 6.064], [0.182, 6.115, 6.126], [6.158, 2.837, 10.28], [10.441, 2.784, 5.971], [6.279, 2.517, 6.108], [1.749, 6.162, 6.456], [7.219, 9.412, 6.986], [8.988, 1.961, 8.057], [1.574, 0.59, 12.151], [6.386, 3.824, 12.829], [2.459, 2.173, 5.406], [8.832, 9.543, 7.087], [6.195, 7.138, 13.37], [4.388, 8.896, 10.981], [9.718, 9.857, 12.316], [0.712, 10.126, 14.559], [9.32, 8.074, 6.691], [2.61, 7.685, 8.776], [4.846, 8.746, 6.447], [6.202, 2.205, 7.707], [6.778, 5.261, 6.908], [0.721, 9.954, 12.949], [9.443, 6.507, 7.062], [9.542, 4.564, 12.678], [7.589, 9.567, 15.607], [1.699, 2.822, 7.898], [9.465, 6.393, 8.694], [7.808, 2.2, 5.656], [2.455, 4.569, 14.827], [5.894, 6.763, 11.015], [3.26, 8.761, 6.224], [8.392, 6.762, 11.833], [5.09, 1.649, 5.391], [9.194, 1.832, 6.432], [2.78, 1.679, 10.027], [1.786, 7.43, 11.629], [9.324, 9.931, 8.586], [0.509, 6.444, 11.687], [3.969, 6.852, 9.09], [2.619, 8.9, 7.702], [6.53, 4.688, 8.408], [0.246, 1.142, 9.908], [5.417, 3.009, 11.709], [3.077, 2.262, 8.534], [6.088, 8.315, 7.353], [6.265, 6.781, 6.863], [9.705, 6.231, 12.591], [0.986, 3.038, 11.511], [3.602, 1.123, 5.876], [7.606, 0.91, 13.012], [8.343, 5.433, 6.563], [1.749, 6.509, 8.064], [10.256, 2.492, 13.855], [4.848, 2.294, 15.774], [5.746, 3.326, 8.785], [9.312, 0.886, 9.237], [4.975, 7.744, 10.028], [5.972, 8.356, 8.986], [3.092, 10.142, 5.374], [4.138, 3.494, 8.634], [1.773, 9.548, 19.401], [0.588, 7.747, 21.096], [0.636, 9.498, 23.051], [7.008, 2.453, 19.475], [2.002, 9.497, 21.576], [4.408, 4.609, 17.192], [9.82, 9.568, 18.882], [7.251, 2.49, 21.595], [0.31, 7.767, 18.963], [5.84, 0.745, 21.106], [8.326, 2.529, 17.746], [4.431, 5.969, 19.298], [9.843, 4.241, 22.687], [4.181, 7.746, 17.456], [8.695, 9.494, 23.116], [0.365, 4.199, 18.997], [4.813, 1.663, 12.289], [8.362, 4.24, 21.308], [9.498, 4.235, 17.383], [7.251, 5.991, 21.594], [3.438, 9.495, 23.11], [8.697, 5.994, 23.116], [2.002, 2.496, 21.573], [6.97, 9.442, 19.416], [5.588, 7.717, 19.021], [2.017, 0.747, 17.264], [9.533, 7.479, 17.042], [7.254, 9.492, 21.59], [1.644, 7.944, 17.335], [4.426, 9.494, 19.375], [5.881, 2.49, 23.067], [5.836, 4.24, 21.108], [2.001, 5.997, 21.576], [3.117, 7.747, 21.292], [9.706, 6.044, 19.165], [8.366, 7.742, 21.303], [9.841, 7.743, 22.686], [5.539, 4.219, 19.045], [6.991, 5.961, 19.417], [5.837, 7.736, 21.108], [8.696, 2.49, 23.12], [9.843, 0.743, 22.685], [5.882, 5.988, 23.067], [3.145, 9.474, 17.84], [0.586, 4.245, 21.095], [5.712, 0.68, 19.012], [1.904, 4.256, 17.775], [7.47, 2.474, 15.502], [0.638, 2.496, 23.052], [6.031, 0.664, 15.64], [4.542, 2.402, 18.868], [4.584, 4.244, 22.688], [5.881, 9.492, 23.057], [2.995, 6.031, 17.782], [4.767, 0.071, 17.151], [3.12, 0.744, 21.29], [9.692, 2.459, 19.252], [4.584, 7.743, 22.688], [1.74, 6.198, 19.398], [9.734, 6.925, 14.049], [0.522, 0.858, 18.918], [3.116, 4.249, 21.292], [0.637, 5.994, 23.053], [4.673, 5.653, 12.633], [0.59, 0.75, 21.094], [4.586, 0.743, 22.687], [4.034, 4.847, 14.377], [1.704, 2.423, 19.468], [8.368, 0.742, 21.3], [8.22, 5.868, 17.718], [3.439, 2.495, 23.103], [3.439, 5.997, 23.108], [4.274, 4.157, 11.515], [6.933, 7.61, 17.461], [1.508, 4.606, 13.516], [7.184, 9.136, 11.848], [7.15, 0.818, 17.514], [8.116, 2.845, 13.589], [2.079, 5.896, 15.708], [3.244, 2.606, 17.251], [8.245, 9.41, 17.59], [5.874, 4.103, 15.664], [5.177, 9.933, 14.35], [7.02, 7.661, 15.251], [0.721, 1.448, 15.525], [5.025, 10.19, 12.376], [3.13, 6.666, 12.123], [6.956, 4.13, 17.61], [0.551, 7.463, 15.535], [7.3, 5.674, 15.62], [1.516, 8.559, 12.762], [9.88, 1.227, 17.072]]}, "run_times": ["melt and quench of 2 cells with the learned potential PET-MAD, 64 runs (164 atoms): 2,241 to 4,167 s each on 4 vCPUs (AMD EPYC, Intel Xeon).", "r²SCAN relaxation, 127 runs (164 atoms): 98 to 1,196 s each on 16 vCPUs (AMD EPYC, Intel Xeon).", "HSE06 single point, 4 runs (164 atoms): 420 to 508 s each on 16 vCPUs (AMD EPYC)."]}